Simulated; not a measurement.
{"formula": "C17H18O", "space_group": "P-1", "property": "spin–orbit splittings at the band edges", "method": {"name": "r²SCAN with spin–orbit coupling", "program": "dft", "known_error": "In our tests on 11 semiconductors with no atom heavier than tellurium, r²SCAN's split-off energies were typically 5% under the measured ones (in Carrier and Wei, arXiv:cond-mat/0403409), while its gaps are usually too narrow, and its spin splittings have had only one test against measurement (Sakano et al., arXiv:1205.3005)."}, "notes": ["The bands, and so the gap, were made self-consistent with spin–orbit coupling, with no atom moved.", "The crystal has an inversion, which with time reversal keeps every level twofold, so no band's spins are split.", "Coordinates of k are in the reciprocal axes of the conventional cell.", "The remaining notes are on the crystal's structure and ground state.", "In a crystal of molecules, the gap in r²SCAN+rVV10 was typically 35 to 45% narrower than by G₀W₀ in our tests."], "values": {"r²SCAN_gap_without_the_coupling_eV": 3.8, "r²SCAN_gap_with_the_coupling_eV": 3.8, "valence_top_at": "Γ", "conduction_bottom_at": "near k = (0.42, −0.33, 0.17)", "valence_spin_splitting_meV": 0, "valence_spin_splitting_coefficient_α_eV_Å": 0, "conduction_spin_splitting_meV": 0, "conduction_spin_splitting_coefficient_α_eV_Å": 0}, "structure": {"cell": {"a": 5.71, "b": 9.796, "c": 11.127, "alpha": 92.94, "beta": 92.05, "gamma": 90.86}, "sites": [["C", "2i", 0.0093, 0.1813, 0.4933], ["C", "2i", 0.0251, 0.2797, 0.4085], ["C", "2i", 0.0549, 0.7359, 0.943], ["C", "2i", 0.0591, 0.55, 0.2917], ["C", "2i", 0.0651, 0.6466, 0.205], ["C", "2i", 0.1989, 0.159, 0.5715], ["C", "2i", 0.2321, 0.3559, 0.3981], ["C", "2i", 0.2442, 0.4599, 0.3072], ["C", "2i", 0.247, 0.9065, 0.0926], ["C", "2i", 0.2562, 0.6566, 0.1307], ["C", "2i", 0.2579, 0.7614, 0.0354], ["C", "2i", 0.405, 0.2347, 0.5629], ["C", "2i", 0.4227, 0.3308, 0.4758], ["C", "2i", 0.4365, 0.471, 0.2339], ["C", "2i", 0.442, 0.5679, 0.147], ["C", "2i", 0.4451, 0.0788, 0.2451], ["C", "2i", 0.4669, 0.9551, 0.1614], ["H", "2i", 0.0808, 0.2845, 0.8043], ["H", "2i", 0.0893, 0.4537, 0.6502], ["H", "2i", 0.0563, 0.6317, 0.9031], ["H", "2i", 0.0665, 0.8073, 0.8708], ["H", "2i", 0.1136, 0.2491, 0.0149], ["H", "2i", 0.1227, 0.7029, 0.6524], ["H", "2i", 0.0958, 0.9181, 0.1499], ["H", "2i", 0.152, 0.8773, 0.5009], ["H", "2i", 0.1845, 0.0858, 0.6407], ["H", "2i", 0.2188, 0.9802, 0.0225], ["H", "2i", 0.3457, 0.0518, 0.3232], ["H", "2i", 0.3451, 0.158, 0.2017], ["H", "2i", 0.4238, 0.752, -0.0106], ["H", "2i", 0.3828, 0.8816, 0.7238], ["H", "2i", 0.4072, 0.4255, 0.9092], ["H", "2i", 0.4165, 0.6099, 0.5293], ["H", "2i", 0.418, 0.598, 0.7563], ["H", "2i", 0.4483, 0.7782, 0.3742], ["O", "2i", 0.3457, 0.1008, 0.8521]], "relaxed_in": "r²SCAN+rVV10", "starting_structure": "a measured one from the Crystallography Open Database"}, "ground_state": {"method": "r²SCAN+rVV10", "program": "dft", "energy_above_hull_meV_per_atom": 127, "magnetic_order": "none"}, "notes_on_the_results": {"notes": ["Without the coupling, neither edge is a threefold level that lies clear of the other bands, so no split-off energy is given.", "The remaining notes are on the crystal's structure and ground state.", "Its volume ends 6% smaller than in the measured structure from which it began. The calculation leaves out thermal and zero-point expansion."]}, "run_times": {"this_property": ["r²SCAN single point, 2 runs (72 atoms): 4 s (16 k-points) and 11 s (64 k-points) on 16 vCPUs (AMD EPYC).", "r²SCAN single point with band energies, 2 runs (72 atoms, 16 k-points): 23 s (bands at 51 k-points) and 39 s (bands at 94 k-points) on 16 vCPUs (Intel Xeon).", "r²SCAN+SOC single point with band energies (72 atoms, 16 k-points, with a search for the band edges over many further k-points): 15 s on 16 vCPUs (AMD EPYC).", "Together these used 25 vCPU-minutes."]}}